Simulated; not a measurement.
{"formula": "Zr4CoAl", "space_group": "P4/mcc", "property": "magnetic moments under pressure", "method": {"name": "r²SCAN, from cells of slightly less and more volume with the shape and atoms relaxed, at 0 K", "program": "dft", "known_error": "In our tests of r²SCAN on three strongly magnetic metals, the net moment's fall with pressure was within 12% of the measured one in two of them, but three times too small in YFe₂, and in 29 crystals whose d ln m/d ln V was 1 or more, another meta-GGA found no magnetic order in half, and typically differed by a factor of two in the rest."}, "notes": ["The remaining notes are on the crystal's structure and ground state.", "r²SCAN puts the magnetic metals Cr, Fe and Co too low in energy beside many of their compounds, so one that has been made can seem unstable, most of all where that element is among its competing phases."], "caution": "Some of these results are doubtful; see the notes after them.", "values": {"log_moment_slope_with_log_volume": 3.55, "hydrostatic_bulk_modulus_GPa": 108}, "structure": {"cell": {"a": 6.602, "c": 5.447}, "sites": [["Zr", "8m", 0.1474, 0.3222, 0], ["Co", "2a", 0, 0, 0.25], ["Al", "2c", 0.5, 0.5, 0.25]], "relaxed_in": "r²SCAN", "starting_structure": "a calculated one from the Alexandria database"}, "ground_state": {"method": "r²SCAN", "program": "dft", "energy_above_hull_meV_per_atom": 72, "magnetic_order": "antiferromagnetic"}, "notes_on_the_results": {"notes": ["With 2% less and more volume (steps of 0.02 in ln V), and the shape and atoms relaxed, in the same magnetic order, the pressure changes by +2.24 and −2.08 GPa, which is a bulk modulus of 108 GPa. Each 1% of volume changes a by 0.31% and c by 0.37%.", "The integral of the spin density's size, which is 0.23 μB per atom, changes by −7.33% when squeezed and by +6.89% when stretched, so d ln m/d ln V is 3.55.", "In this method a strain lowers the structure's energy, so it is mechanically unstable, and these results are for it with its symmetry kept.", "The remaining notes are on the crystal's structure and ground state.", "DFT often gives a metal weak moments that the real one lacks, so this one's may not be real."]}, "run_times": {"this_property": ["r²SCAN relaxation in a fixed cell, 5 runs (24 atoms, 180 k-points, spin-polarised): from 44 s to 82 s (both of those: 2 steps) on 16 vCPUs (Intel Xeon), summing to 5.9 min."]}}